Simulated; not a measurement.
{"formula": "Mn3CoB4", "space_group": "Pm", "property": "surface energy and work function", "of": {"face": "(0 1 2)", "terminations": ["2 B, with MnCo at 0.16 Å beneath it as cut", "2 B, with 2 Mn at 0.15 Å beneath it as cut"]}, "method": {"name": "r²SCAN on a slab", "program": "dft", "known_error": "In our r²SCAN tests on four faces of Fe and Ni, work functions were 0.25 to 1.0 eV too low, and Fe's mean surface energy matched measurement; other magnets' are untested."}, "notes": ["The slab was started in the crystal's magnetic order, and no other was tried at the face.", "The surface stress is rough: in our test on one face of a metal, it went from 0.8 to 1.9 N/m with the mesh and the thickness.", "The moments are sizes, for each element's outermost atoms, however deep those lie. Each is within a sphere whose radius is about 0.4 of its atom's shortest bond, so a change in that bond at the face changes the value by that alone.", "The cut breaks 27.6 Mn–B (2.14 to 2.20 Å), 24.5 Mn–Mn (2.60 to 2.98 Å), 15.3 Mn–Co (2.62 to 2.91 Å), 9.2 Co–B (2.12 to 2.14 Å) and 6.1 B–B (1.80 to 1.81 Å) bonds per nm², for the two new faces together.", "The slab's two sides differ, so its energy and stress are their means, and any pair of numbers is in the order of the terminations.", "The slab is bare and stoichiometric. A learned potential (PET-OMat) chose its cut and starting positions, from which r²SCAN relaxed it, with its middle held. A reconstruction may have been missed, and no other thickness was tried.", "The remaining notes are on the crystal's structure and ground state.", "r²SCAN puts the magnetic metals Cr, Fe and Co too low in energy beside many of their compounds, so one that has been made can seem unstable, most of all where that element is among its competing phases.", "r²SCAN can give a metal moments that are too large, or that the real one lacks, and can choose the wrong order."], "structure": {"cell": {"a": 4.052, "b": 2.979, "c": 5.414, "beta": 90.5}, "sites": [["Mn", "1a", 0, 0, 0], ["Mn", "1a", 0.2516, 0, 0.5003], ["Mn", "1b", 0.4935, 0.5, 0.8519], ["Co", "1b", 0.754, 0.5, 0.352], ["B", "1a", 0.4966, 0, 0.1486], ["B", "1a", 0.7571, 0, 0.6363], ["B", "1b", 0.2605, 0.5, 0.217], ["B", "1b", 0.9886, 0.5, 0.7064]], "relaxed_in": "r²SCAN", "starting_structure": "a calculated one from the Open Quantum Materials Database", "slab": {"atoms": 48, "thickness_A": 12.0, "surface_cell": {"a": 4.05, "b": 8.05, "gamma": 90.3}}}, "values": {"mean_surface_energy_J_per_m2": 2.12, "work_function_eV": [5.0, 4.75], "mean_tensile_surface_stress_averaged_over_directions_N_per_m": 3.2, "outer_atoms_move_out_from_slab_middle_A": [{"B": -0.02}, {"B": -0.03}], "moment_within_spheres_of_topmost_atoms_μB": [{"Mn": 2.87, "Co": 1.08}, {"Mn": 3.0, "Co": 0.87}], "their_moment_within_spheres_in_the_crystal_μB": [{"Mn": 2.15, "Co": 0.57}, {"Mn": {"least": 1.97, "greatest": 2.28}, "Co": 0.57}]}, "ground_state": {"method": "r²SCAN", "program": "dft", "energy_above_hull_meV_per_atom": 38, "magnetic_order": "ferromagnetic"}, "run_times": {"this_property": ["The learned potential PET-OMat, first guess at the structure, which DFT may not use (8 atoms): 9 s on 4 vCPUs (AMD EPYC).", "The learned potential PET-OMat, screening and relaxations of candidate slabs, 3 runs (at most 96 atoms): from 39 s (1 face) to 2.1 min (15 faces) on 16 vCPUs, summing to 3.4 min.", "r²SCAN relaxation in a fixed cell (48 atoms, 45 k-points, spin-polarised, cell with vacuum, 5 steps): 4.9 min on 16 vCPUs (AMD EPYC).", "r²SCAN single point, 2 runs (spin-polarised): 6 s (8 atoms, 3,234 k-points) and 10 s (48 atoms, 98 k-points, cell with vacuum) on one H100 GPU.", "r²SCAN relaxation in a fixed cell, 3 runs (spin-polarised, cell with vacuum): from 33 s (24 atoms, 91 k-points, 5 steps) to 2.9 min (48 atoms, 52 k-points, 8 steps) on 16 vCPUs, summing to 4.0 min.", "r²SCAN single point, 6 runs (spin-polarised): from 22 s (8 atoms, 3,192 k-points) to 94 s (24 atoms, 190 k-points, cell with vacuum) on 16 vCPUs, summing to 5.5 min.", "Together these used 4.8 vCPU-hours and 16 s of an H100.", "These runs were for 4 cuts of its faces together."]}}